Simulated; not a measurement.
{"material": "amorphous SiO₂/largely crystalline HfO₂ with an oxide layer of 75% Sc and 25% Bi", "family": "dipole layers between amorphous silica and largely crystalline hafnia", "design": {"dopant": "Bi", "codopant": "Sc", "share": 75}, "added_cations_1e14_per_cm2": {"Bi": 1.81, "Sc": 5.44}, "method": "Learned potentials made this structure. NEP89 quenched the two films, and PET-MAD relaxed them, and then, with every mass set to 25 u, melted the middle of the stack at 5000 K, held it at 3200 K for 4.5 ps, cooled it to 1400 K in 9 ps and then to 100 K, and relaxed it. r²SCAN at 500 eV (PAW, Γ point, dipole correction) then relaxed it for up to 12 steps, towards 0.12 eV/Å. Atoms tagged 0 stayed where the potentials put them, and those tagged 2 moved as one body. The undoped stacks' and crystalline oxides' values were calculated beforehand in the DFT code, with the same PAW files. A threshold shift is the vacuum step of a blank, which is the same stack with a layer of HfO₂, less this stack's.", "check_against_measurements": "This method missed its check: for six elements, differences between mean shifts were 0.32 V off, where 0.25 was allowed and predicting no change gives 0.44. That supports a large change's direction, and not its size. The other quantities are unchecked. No measured shift was compared for Bi. Measured with Sc alone, in other stacks: −0.05 V for a whole film of its oxide, with fixed charge taken out (Adachi et al., ECS Transactions 11(4), 157, 2007).", "limits": "There is no silicon channel, gate metal or fixed charge, and the layer was put at the interface by hand. The potentials have no explicit long-range electrostatics. PET-MAD's energies favour large dipoles more than r²SCAN's do, so it probably exaggerates differences between layers. The slab's free faces can set its gap. The melt's height is fixed by an assumed volume for each oxide, which the added thickness mostly repeats.", "note": "This is one small glass. Its step scatters from glass to glass by 0.6 to 1.2 V, depending on the layer, so only the mean of many is a prediction. A state's shares are as the DFT code divides it among the atoms, and another division would give other shares.", "zero_of_the_shifts": "The blank only adds HfO₂ to HfO₂, which should shift nothing, yet its vacuum step lies 0.26 ± 0.05 V from that of the stack with no layer, for an unknown cause. So the zero of these shifts is unsure by about that much, and those from the blank were mostly more negative than the measured ones.", "threshold_shift_of_all_cells_V": {"mean": -0.292, "standard_error": 0.066, "cells": 126, "mean_from_the_stack_with_no_layer": -0.022}, "r2SCAN": {"vacuum_step_hafnia_less_silica_eV": -0.951, "slab_gap_eV": 4.076, "highest_filled_state_shares": {"Si": 0.03, "O": 0.78, "Hf": 0.01, "Sc": 0.0, "Bi": 0.18}, "lowest_empty_state_shares": {"Si": 0.01, "O": 0.35, "Hf": 0.21, "Sc": 0.37, "Bi": 0.06}, "threshold_shift_V": -1.071, "largest_force_left_eV_per_angstrom": 0.079, "dopants": {"Bi": {"effective_coordination_number": 3.17, "oxygen_bond_angstrom": 2.106, "share_of_its_oxygens_on_Si": 0.67, "share_of_its_oxygens_on_Hf": 0.17}, "Sc": {"effective_coordination_number": 4.9, "oxygen_bond_angstrom": 2.066, "share_of_its_oxygens_on_Si": 0.61, "share_of_its_oxygens_on_Hf": 0.61}}, "Si_O_Si_bridges": 37, "oxygens_on_one_Si": 22, "O_O_bonds": 0}, "structure_from_the_learned_potentials": {"cell_angstrom": [10.5, 10.5, 29.0], "elements": "Si O Si O Si O Si Si O O O Si O Si O O O Si O O O O Si O Si O O O O Si O O O O O O Si Si Si Si Si O O O O O Si O O O O O O O O O Si O O O Si Si O O O Si O Si O O Si Si O O Hf Hf O O Hf O Hf O O O O Hf Hf O Hf O Hf O O Hf O O O O O Hf O Hf O O O O Hf O O O O Hf O O Hf O O Hf Hf O O Hf O Hf Hf O Hf O O O Hf O O O Hf O O O O O O Hf Hf O Sc O O O O O Bi O Sc O Sc Sc O Sc O Bi O Sc O O", "tags": "01010000111111011111110110011001001011101000011110000010000101001101001012122112212112211222111221112121111122121111221112221212122122122212122211111111111111111111", "positions_angstrom": [[3.743, 9.258, 7.282], [6.128, 2.159, 10.679], [0.996, 9.025, 6.44], [3.655, 1.186, 10.386], [5.669, 6.847, 7.448], [3.729, 0.395, 7.495], [1.188, 6.043, 6.121], [9.689, 3.949, 5.889], [3.413, 4.923, 15.871], [10.174, 4.64, 13.703], [1.169, 6.436, 14.943], [9.974, 1.125, 9.77], [10.441, 6.761, 12.319], [0.92, 6.127, 11.093], [6.398, 7.084, 8.873], [1.526, 3.429, 16.328], [4.019, 7.763, 15.174], [3.11, 3.336, 16.041], [0.312, 4.997, 10.074], [9.806, 10.141, 10.336], [9.12, 1.819, 14.391], [5.822, 4.496, 16.949], [3.985, 4.706, 6.242], [0.965, 1.679, 10.254], [2.525, 1.138, 14.15], [5.349, 4.508, 5.316], [6.988, 3.467, 7.15], [8.872, 2.193, 10.351], [3.218, 10.237, 14.575], [10.188, 5.199, 8.555], [9.614, 4.097, 7.517], [7.34, 6.292, 11.084], [8.946, 6.193, 8.84], [3.477, 3.138, 6.481], [1.059, 7.542, 10.211], [4.702, 2.614, 8.562], [7.406, 2.512, 9.752], [5.653, 9.998, 17.573], [4.62, 2.465, 10.172], [4.295, 1.884, 7.178], [7.612, 2.314, 13.963], [2.595, 9.152, 6.132], [4.532, 5.652, 7.492], [8.241, 4.316, 5.184], [0.747, 9.041, 8.051], [4.004, 3.758, 10.859], [10.368, 6.212, 13.972], [7.303, 4.205, 9.535], [2.273, 5.744, 11.818], [8.18, 1.117, 6.146], [0.695, 7.567, 5.774], [9.844, 1.242, 8.155], [0.072, 10.287, 5.952], [0.232, 5.026, 5.303], [1.89, 9.796, 10.619], [2.716, 5.594, 5.717], [6.854, 4.629, 5.999], [5.634, 1.477, 6.365], [7.288, 1.22, 8.557], [6.842, 0.906, 13.601], [9.772, 1.103, 6.504], [7.568, 9.945, 13.719], [5.046, 8.304, 6.945], [3.22, 8.6, 8.675], [2.148, 7.265, 17.352], [7.489, 5.886, 9.551], [6.85, 6.189, 6.508], [1.726, 8.763, 9.334], [0.929, 5.877, 7.732], [10.278, 2.436, 5.705], [2.194, 0.897, 10.962], [7.044, 1.832, 7.06], [3.791, 1.324, 20.124], [2.971, 3.037, 21.803], [3.845, 3.191, 19.391], [1.722, 6.529, 23.39], [5.826, 4.783, 23.813], [1.35, 10.387, 18.706], [0.55, 8.627, 18.161], [0.576, 4.78, 23.816], [1.723, 3.031, 23.39], [6.365, 8.894, 13.618], [8.221, 3.03, 21.804], [0.603, 9.199, 16.169], [4.634, 6.649, 18.161], [9.634, 8.279, 22.285], [6.973, 3.031, 23.39], [9.467, 4.608, 20.143], [1.147, 5.44, 16.981], [0.578, 8.28, 23.81], [4.385, 8.283, 22.285], [5.5, 10.033, 22.0], [3.894, 2.71, 17.357], [5.831, 6.658, 19.79], [1.055, 1.336, 14.783], [0.578, 1.282, 23.812], [8.22, 6.534, 21.803], [9.85, 4.633, 16.357], [2.292, 4.74, 18.647], [2.985, 9.949, 19.655], [3.019, 4.785, 23.762], [4.901, 6.235, 16.218], [0.248, 6.528, 22.0], [5.838, 2.824, 19.176], [4.321, 8.086, 20.229], [1.829, 8.188, 19.782], [8.284, 9.874, 19.606], [9.682, 8.358, 20.15], [0.251, 3.032, 21.999], [2.969, 10.03, 21.802], [4.16, 9.75, 18.07], [9.635, 4.779, 22.286], [4.336, 5.022, 20.201], [8.075, 6.488, 17.654], [6.09, 2.518, 17.119], [8.998, 9.052, 17.809], [8.27, 1.285, 23.761], [1.722, 10.03, 23.387], [8.05, 7.942, 16.204], [0.046, 6.503, 18.368], [8.888, 1.3, 20.041], [9.636, 1.282, 22.286], [5.827, 1.281, 23.815], [6.971, 6.532, 23.388], [7.944, 3.213, 19.723], [3.02, 8.281, 23.76], [2.886, 6.59, 19.346], [3.019, 1.283, 23.755], [7.989, 3.035, 17.736], [8.267, 4.782, 23.758], [4.385, 4.783, 22.286], [7.018, 3.038, 15.302], [8.27, 8.282, 23.762], [8.219, 10.033, 21.804], [8.874, 6.483, 19.536], [5.499, 3.032, 22.001], [2.97, 6.532, 21.803], [5.828, 8.284, 23.812], [8.236, 9.776, 15.237], [0.246, 10.03, 22.0], [7.197, 8.033, 19.747], [4.387, 1.281, 22.284], [6.973, 10.032, 23.391], [5.499, 6.534, 21.998], [2.037, 8.326, 15.097], [3.413, 2.404, 14.736], [9.191, 7.086, 14.691], [0.917, 9.15, 13.518], [2.296, 1.191, 12.539], [5.596, 0.606, 16.349], [4.291, 5.768, 11.201], [8.921, 9.781, 12.866], [10.451, 3.185, 15.012], [6.139, 8.664, 16.715], [5.02, 9.459, 14.946], [7.834, 4.805, 16.544], [5.156, 5.492, 13.041], [10.399, 8.962, 11.816], [7.518, 3.397, 12.789], [7.253, 5.5, 13.075], [6.675, 0.096, 18.65], [10.203, 10.314, 14.676], [6.784, 6.386, 15.475], [7.112, 5.166, 19.716]]}, "structure_after_r2SCAN": {"cell_angstrom": [10.5, 10.5, 29.0], "elements": "Si O Si O Si O Si Si O O O Si O Si O O O Si O O O O Si O Si O O O O Si O O O O O O Si Si Si Si Si O O O O O Si O O O O O O O O O Si O O O Si Si O O O Si O Si O O Si Si O O Hf Hf O O Hf O Hf O O O O Hf Hf O Hf O Hf O O Hf O O O O O Hf O Hf O O O O Hf O O O O Hf O O Hf O O Hf Hf O O Hf O Hf Hf O Hf O O O Hf O O O Hf O O O O O O Hf Hf O Sc O O O O O Bi O Sc O Sc Sc O Sc O Bi O Sc O O", "tags": "01010000111111011111110110011001001011101000011110000010000101001101001012122112212112211222111221112121111122121111221112221212122122122212122211111111111111111111", "positions_angstrom": [[3.743, 9.258, 7.282], [6.089, 2.111, 10.651], [0.996, 9.025, 6.44], [3.636, 1.063, 10.32], [5.669, 6.847, 7.448], [3.729, 0.395, 7.495], [1.188, 6.043, 6.121], [9.689, 3.949, 5.889], [3.048, 4.878, 15.772], [9.9, 4.597, 13.53], [0.862, 6.382, 14.844], [9.946, 1.139, 9.762], [10.307, 6.72, 12.226], [0.847, 6.098, 11.07], [6.398, 7.084, 8.873], [1.17, 3.365, 16.199], [3.703, 7.684, 15.039], [2.76, 3.291, 15.945], [0.292, 4.94, 10.058], [9.737, 10.157, 10.299], [8.79, 1.743, 14.309], [5.46, 4.406, 16.785], [3.985, 4.706, 6.242], [0.956, 1.646, 10.207], [2.27, 1.076, 14.081], [5.349, 4.508, 5.316], [6.988, 3.467, 7.15], [8.857, 2.224, 10.34], [2.894, 10.17, 14.575], [10.188, 5.199, 8.555], [9.614, 4.097, 7.517], [7.388, 6.309, 11.092], [8.946, 6.193, 8.84], [3.477, 3.138, 6.481], [1.021, 7.48, 10.153], [4.702, 2.614, 8.562], [7.376, 2.516, 9.759], [5.262, 9.919, 17.428], [4.572, 2.371, 10.161], [4.295, 1.884, 7.178], [7.285, 2.222, 13.854], [2.595, 9.152, 6.132], [4.532, 5.652, 7.492], [8.241, 4.316, 5.184], [0.747, 9.041, 8.051], [3.854, 3.599, 10.877], [10.09, 6.163, 13.851], [7.248, 4.212, 9.541], [2.19, 5.735, 11.822], [8.18, 1.117, 6.146], [0.695, 7.567, 5.774], [9.844, 1.242, 8.155], [0.072, 10.287, 5.952], [0.232, 5.026, 5.303], [1.835, 9.738, 10.596], [2.716, 5.594, 5.717], [6.854, 4.629, 5.999], [5.634, 1.477, 6.365], [7.288, 1.22, 8.557], [6.54, 0.812, 13.445], [9.772, 1.103, 6.504], [7.275, 9.854, 13.564], [5.046, 8.304, 6.945], [3.22, 8.6, 8.675], [1.782, 7.21, 17.224], [7.484, 5.893, 9.56], [6.85, 6.189, 6.508], [1.715, 8.717, 9.325], [0.929, 5.877, 7.732], [10.278, 2.436, 5.705], [2.162, 0.827, 10.904], [7.044, 1.832, 7.06], [3.391, 1.255, 19.995], [2.516, 2.967, 21.676], [3.468, 3.128, 19.271], [1.267, 6.459, 23.262], [5.37, 4.713, 23.686], [0.966, 10.331, 18.569], [0.171, 8.573, 18.032], [0.121, 4.71, 23.689], [1.268, 2.961, 23.262], [6.092, 8.778, 13.476], [7.765, 2.96, 21.677], [0.24, 9.141, 16.047], [4.283, 6.573, 18.034], [9.179, 8.209, 22.158], [6.517, 2.961, 23.263], [9.056, 4.54, 20.013], [0.785, 5.377, 16.846], [0.123, 8.21, 23.683], [3.93, 8.213, 22.158], [5.044, 9.963, 21.873], [3.528, 2.649, 17.255], [5.441, 6.587, 19.693], [0.752, 1.292, 14.58], [0.122, 1.211, 23.685], [7.764, 6.464, 21.676], [9.494, 4.582, 16.156], [1.925, 4.675, 18.505], [2.593, 9.89, 19.523], [2.564, 4.714, 23.634], [4.569, 6.162, 16.103], [-0.207, 6.458, 21.873], [5.459, 2.758, 19.056], [3.902, 8.013, 20.1], [1.432, 8.127, 19.644], [7.88, 9.805, 19.47], [9.271, 8.292, 20.024], [-0.205, 2.961, 21.872], [2.514, 9.96, 21.675], [3.776, 9.663, 17.938], [9.18, 4.709, 22.159], [3.932, 4.96, 20.078], [7.751, 6.419, 17.508], [5.723, 2.426, 16.989], [8.618, 8.992, 17.679], [7.814, 1.215, 23.634], [1.266, 9.96, 23.26], [7.709, 7.88, 16.062], [-0.314, 6.43, 18.246], [8.476, 1.23, 19.924], [9.18, 1.212, 22.159], [5.372, 1.211, 23.688], [6.516, 6.462, 23.261], [7.54, 3.141, 19.596], [2.564, 8.211, 23.633], [2.493, 6.532, 19.214], [2.564, 1.213, 23.628], [7.619, 2.964, 17.613], [7.811, 4.712, 23.631], [3.93, 4.712, 22.159], [6.645, 2.91, 15.184], [7.815, 8.212, 23.634], [7.764, 9.963, 21.677], [8.495, 6.42, 19.4], [5.044, 2.962, 21.874], [2.515, 6.462, 21.676], [5.373, 8.214, 23.685], [7.916, 9.706, 15.094], [-0.209, 9.96, 21.873], [6.796, 7.964, 19.587], [3.932, 1.211, 22.157], [6.518, 9.962, 23.264], [5.043, 6.463, 21.871], [1.734, 8.275, 15.03], [3.126, 2.354, 14.669], [8.899, 7.05, 14.528], [0.642, 9.11, 13.426], [2.246, 1.12, 12.469], [5.208, 0.525, 16.208], [4.144, 5.631, 11.068], [8.64, 9.702, 12.733], [10.139, 3.124, 14.833], [5.792, 8.6, 16.571], [4.721, 9.365, 14.784], [7.491, 4.721, 16.452], [4.962, 5.454, 12.915], [10.162, 8.896, 11.74], [7.263, 3.329, 12.7], [7.054, 5.434, 13.032], [6.282, 0.033, 18.502], [9.89, 10.261, 14.559], [6.465, 6.315, 15.354], [6.718, 5.105, 19.537]]}, "run_times": ["melt and quench of 2 cells with the learned potential PET-MAD, 64 runs (164 atoms): 3,296 to 5,388 s each on 4 vCPUs (AMD EPYC).", "r²SCAN relaxation, 126 runs (164 atoms): 92 to 1,962 s each on 16 vCPUs (AMD EPYC, Intel Xeon).", "HSE06 single point, 4 runs (164 atoms): 405 to 858 s each on 16 vCPUs (AMD EPYC, Intel Xeon)."]}